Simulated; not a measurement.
{"material": "amorphous HfO₂", "defect": "Mg in place of Hf", "method": "These results are calculated by density functional theory, in the hybrid HSE06 unless a key names another functional. The film is modelled by 6 periodic cells, with no surface, which were chosen from 12 for a low energy and a wide gap. First the learned potential PET-MAD-S 1.6 quenched them from the melt at about 70 K/ps, with springs to keep hot anions from pairing. r²SCAN then aged each by keeping whichever of over 100 local disturbances lowered it, and r²SCAN+rVV10 relaxed it to zero stress. Plain r²SCAN then relaxed its atoms once more. Each site is a random Hf atom of a cell. The film only relaxes about the defect, and isn't melted or annealed with it, so an impurity that was there during growth may be bonded otherwise. Our plane-wave PAW DFT code relaxed each charge at fixed volume and spin, first in r²SCAN (500 eV) from distorted starts and from the neighbouring charges' structures, and then in HSE06 (450 eV) from the best of those, at Γ. Spin–orbit coupling and zero-point motion are left out. Charged cells have Kumagai and Oba's correction, and vertical levels that of Gake et al., both in our own code, with the film's dielectric constants from perturbation theory in r²SCAN, at Γ in one to three of its cells.", "known_error": "In our tests, mostly on vacancies, H and main-group guests in oxides and nitrides, a site's thermodynamic level in HSE06 moved by 0.05 eV in VASP at the same structures (root mean square), by 0.2 in a cell four times as large, and by 0.2 with 60% more starts, which moved a mean of six sites by 0.1. Most hardly moved, and a few by 1 eV or more. Those starts moved HSE06's vertical levels by 0.4 eV, and formation energies in both HSE06 and r²SCAN by 0.2, apart from two sites in Si₃N₄. Where we compared them, HSE06's gaps of such cells lay from about 1.5 eV under measured ones (SiO₂ and AlN) to about 1 over (Nb₂O₅), so whether a level near an edge is in a real film's gap isn't settled.", "check_against_measurements": "In HSE06, eleven vertical levels in amorphous oxides were 0.9 eV from measured absorption, photoemission and detrapping energies (root mean square), which misses our bar of 0.6, though an absorption also has the attraction that these leave out. The error in a change was 1.2 eV, against 2.1 for predicting none. HSE06's thermodynamic levels in two silicate glasses failed against redox potentials in melts: under 80% of pairs were in order, and changes were worse than predicting none. A melt compensates each charge and these cells don't, and the errors follow the defect's charge, by about 1 eV for each unit.", "definitions": "A level is the Fermi level at which two relaxed charges are equal in energy, whatever barrier lies between them. A vertical level keeps the atoms of its first charge, and has no attraction between electron and hole. Each method's edges are its own highest filled and lowest empty levels of the same cell with nothing added. They can be tail states, and they and the film's own traps can lie on the miscoordinated atoms that a fast quench leaves. U is the level at which a charge gains an electron less that at which it loses one. It is given only at sites where every carrier is on or beside the defect, and the spin on the Mg changes in both steps with no bond between anions made or broken, so its mean needn't be the difference of the mean levels. A carrier counts as spread if under about half of it lies in a sphere of 15 atoms' volume. So small a cell can't hold a shallow, hydrogen-like state. A state with no unpaired electron is spin-restricted. Each method has its own state of each charge, which is the lowest that it found, except that one with a spread carrier has to be 0.7 eV lower to count, and one with a carrier trapped elsewhere 0.5 eV. Charges that weren't tried can be lower, as the film itself can trap further carriers. A bond is any contact within 0.45 Å of the covalent radii's sum that no third atom bridges at over 80°. Formation energies have the Fermi level at the method's own valence edge, and exchange atoms with hcp Mg and hcp Hf. They leave out what the glass itself gained, where undoing the defect shows a gain. If the Mg held all the change, its formal valence would be the charge plus 4.", "charges_tried": ["0", "−1", "−2"], "sites": 6, "levels": [{"charges": "0/−1", "above_valence_edge_in_hse06_ev": {"mean": 2.37, "standard_deviation": 0.35, "sites": 6}, "below_conduction_edge_in_hse06_ev": {"mean": 3.25, "standard_deviation": 0.28, "sites": 6}, "above_valence_edge_by_site_in_hse06_ev": [2.66, 2.15, 2.61, 1.76, 2.52, 2.5], "above_valence_edge_where_all_carriers_are_on_or_beside_the_defect_in_hse06_ev": {"mean": 2.33, "standard_deviation": 0.25, "sites": 2}, "above_valence_edge_in_r2scan_ev": {"mean": 1.35, "standard_deviation": 0.28, "sites": 6}, "notes_on_hse06": ["At 4 of the 6 sites a carrier lies mainly on the film's atoms beyond the defect's first neighbours at charge 0, in a trap that the film has anyway or that the defect made.", "At 2 of the 6 sites the spin changes on the atoms beside the Mg, and hardly on the Mg itself."]}, {"charges": "−1/−2", "above_valence_edge_in_hse06_ev": {"mean": 1.32, "standard_deviation": 0.15, "sites": 6}, "below_conduction_edge_in_hse06_ev": {"mean": 4.3, "standard_deviation": 0.23, "sites": 6}, "above_valence_edge_by_site_in_hse06_ev": [1.4, 1.4, 1.23, 1.52, 1.27, 1.09], "above_valence_edge_in_r2scan_ev": {"mean": 0.67, "standard_deviation": 0.12, "sites": 6}, "notes_on_hse06": ["At all 6 sites the spin changes on the atoms beside the Mg, and hardly on the Mg itself."]}, {"charges": "0/−2", "above_valence_edge_in_hse06_ev": {"mean": 1.84, "standard_deviation": 0.13, "sites": 6}, "below_conduction_edge_in_hse06_ev": {"mean": 3.77, "standard_deviation": 0.12, "sites": 6}, "above_valence_edge_by_site_in_hse06_ev": [2.03, 1.78, 1.92, 1.64, 1.89, 1.8], "above_valence_edge_where_all_carriers_are_on_or_beside_the_defect_in_hse06_ev": {"mean": 1.83, "standard_deviation": 0.08, "sites": 2}, "above_valence_edge_in_r2scan_ev": {"mean": 1.01, "standard_deviation": 0.13, "sites": 6}, "notes_on_hse06": ["At 4 of the 6 sites a carrier lies mainly on the film's atoms beyond the defect's first neighbours at charge 0, in a trap that the film has anyway or that the defect made."]}], "vertical_levels": [{"from_charge": "−1", "to_charge": "−2", "above_valence_edge_in_hse06_ev": {"mean": 2.9, "standard_deviation": 0.27, "sites": 6}, "below_conduction_edge_in_hse06_ev": {"mean": 2.72, "standard_deviation": 0.37, "sites": 6}, "above_valence_edge_by_site_in_hse06_ev": [2.95, 3.31, 2.74, 3.11, 2.72, 2.58]}, {"from_charge": "−2", "to_charge": "−1", "above_valence_edge_in_hse06_ev": {"mean": 0.19, "standard_deviation": 0.01, "sites": 2}, "below_conduction_edge_in_hse06_ev": {"mean": 5.51, "standard_deviation": 0.08, "sites": 2}, "above_valence_edge_by_site_in_hse06_ev": [0.18, null, 0.2, null, null, null], "notes_on_hse06": ["At 4 of the 6 sites there is no value, as a carrier lay away from the defect, the orbital nearest the gap wasn't the defect's, the changed state wasn't found on it, or a calculation failed. The mean leaves such sites out."]}], "states_in_hse06": [{"charge": "0", "sites_by_where_its_carriers_lie": {"some trapped elsewhere in the film": 4, "on or beside the defect": 2}, "sites_where_it_is_the_lowest_of_the_charges_tried_somewhere_in_the_gap": 6, "sites_by_unpaired_electrons": {"0": 6}, "sites_with_a_new_bond_between_anions": {"O–O": 6}, "the_guests_spin_and_bonds_are_of": "the 2 of these sites with no carrier elsewhere", "bonds_of_the_added_Mg": {"O": {"mean_number": 6.0, "mean_length_angstrom": 2.14}}, "formation_energy_in_r2scan_ev": {"mean": 5.96, "standard_deviation": 0.41, "sites": 6}}, {"charge": "−1", "sites_by_where_its_carriers_lie": {"on or beside the defect": 6}, "sites_where_it_is_the_lowest_of_the_charges_tried_somewhere_in_the_gap": 0, "sites_by_unpaired_electrons": {"1": 6}, "sites_by_element_with_most_spin": {"O": 6}, "spin_on_the_added_Mg_where_the_state_has_unpaired_electrons": {"mean": 0.0, "standard_deviation": 0.01, "sites": 6}, "bonds_of_the_added_Mg": {"O": {"mean_number": 5.8, "mean_length_angstrom": 2.13}}, "formation_energy_in_r2scan_ev": {"mean": 7.31, "standard_deviation": 0.57, "sites": 6}}, {"charge": "−2", "sites_where_it_is_the_lowest_of_the_charges_tried_somewhere_in_the_gap": 6, "sites_by_unpaired_electrons": {"0": 6}, "bonds_of_the_added_Mg": {"O": {"mean_number": 5.7, "mean_length_angstrom": 2.12}}, "formation_energy_in_r2scan_ev": {"mean": 7.97, "standard_deviation": 0.56, "sites": 6}}], "film": {"cells": 6, "atoms_in_a_cell": {"Hf": 36, "O": 72}, "atoms_of_all_its_cells_by_number_of_bonds_in_r2scan": {"Hf": {"5": 4, "6": 77, "7": 113, "8": 20, "9": 2}, "O": {"2": 9, "3": 265, "4": 152, "5": 6}}, "density_in_r2scan_rvv10_g_per_cm3": 9.64, "static_dielectric_constant_in_r2scan": 19.14, "electronic_dielectric_constant_in_r2scan": 4.52, "gap_in_hse06_ev": 5.62, "gap_in_r2scan_ev": 4.49, "cells_found_to_trap_one_hole_stably_with_nothing_added_in_hse06": "6 of 6", "level_of_that_hole_above_valence_edge_in_hse06_ev": {"mean": 1.0, "standard_deviation": 0.14, "sites": 6}, "cells_found_to_trap_one_electron_stably_with_nothing_added_in_hse06": "5 of 5", "level_of_that_electron_above_valence_edge_in_hse06_ev": {"mean": 5.04, "standard_deviation": 0.13, "sites": 5}}, "run_times": ["a batch of r²SCAN relaxations in our DFT code, 75 runs (108 atoms): 16 to 1,002 s each on 16 vCPUs (AMD EPYC, Intel Xeon).", "a batch of HSE06 relaxations in our DFT code, 42 runs (108 atoms): 59 to 1,725 s each on 16 vCPUs (AMD EPYC).", "a batch of HSE06 single points in our DFT code, 6 runs (108 atoms): 47 to 491 s each on 16 vCPUs (AMD EPYC)."]}